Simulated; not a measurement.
{"formula": "Y2In2Al", "space_group": "C2/m", "property": "relaxed structure and formation energy", "method": {"name": "r²SCAN", "program": "dft", "known_error": "On alloys and other crystals with few anions or none in our tests, it missed measured formation enthalpies by 0.05 eV per atom and volumes by 1.5% on average. Its competing phases and elements may have used any of our builds. Put on one zero, their energies agreed within 0.13 meV per atom in nine of ten, but about one magnetic run in fifty ended in another state."}, "notes": ["A learned potential took the relaxation's first steps, and DFT finished it. No distortion of lower symmetry was looked for, except any that an order of spins or orbitals brings, so the crystal may be unstable against one.", "The hull is built from a list of measured and predicted phases of these elements, in the same method. Most of those were relaxed by a learned potential and then loosely by DFT, which in a few left the potential's cell as it was.", "In our tests the cohesive energies of 22 transition metals missed by 0.4 eV per atom on average, and a compound carries its elements' errors in proportion.", "The states at the Fermi level are averaged over about 0.1 eV.", "A label such as Y1 counts that element's sites, in the structure's order.", "The formation energy is relative to hcp Y (ferromagnetic in r²SCAN, unlike the real metal; the moments lower that metal by about 40 meV per Y atom), tetragonal In and fcc Al.", "Our list of phases has no other structure of this formula, so none was compared."], "values": {"formation_energy_eV_per_atom": -0.567, "energy_above_hull_meV_per_atom": 42, "cohesive_energy_eV_per_atom": 3.89, "band_gap_eV": 0.0, "states_at_fermi_level_per_eV_per_atom": 0.62, "unenhanced_sommerfeld_coefficient_mJ_per_K2_per_mol_of_atoms": 1.47, "density_g_per_cm3": 5.72, "volume_Å3_per_atom": 25.2, "magnetic_order": "none", "dimensions_of_bonding": 3, "is_polar": false, "nearest_neighbours_Å": {"In–Al": 2.74, "Y–In": 3.15}, "neighbours": {"Y1": "7 In at 3.15 to 3.57 Å, 3 Al (1 at 3.23 and 2 at 3.31 Å) and 2 Y at 3.77 and 3.83 Å [1 more Al at 3.75 Å]", "Y2": "6 In at 3.15 to 3.37 Å, 2 Al at 3.23 Å and 2 Y at 3.68 and 3.77 Å", "In1": "3 Al (2 at 2.74 and 1 at 2.96 Å), 1 In at 2.99 Å and 6 Y at 3.28 to 3.57 Å", "In2": "1 Al at 2.74 Å, 1 In at 2.90 Å and 7 Y (3 at 3.15, 2 at 3.17 and 2 at 3.37 Å)", "Al": "4 In (3 at 2.74 and 1 at 2.96 Å) and 5 Y (3 at 3.23 and 2 at 3.31 Å)"}, "lowest_mixture_of_other_formulas": [{"formula": "Y3In5", "space_group": "Pnma", "share_of_atoms": 0.4, "formation_energy_eV_per_atom": -0.621, "structure_is_from": "the Materials Project"}, {"formula": "YAl2", "space_group": "Fd-3m", "share_of_atoms": 0.3, "formation_energy_eV_per_atom": -0.581, "structure_is_from": "the Materials Project"}, {"formula": "YIn", "space_group": "Cmcm", "share_of_atoms": 0.3, "formation_energy_eV_per_atom": -0.621, "structure_is_by_analogy": true}], "energy_above_that_mixture_meV_per_atom": 42}, "structure": {"cell": {"a": 11.248, "b": 4.577, "c": 10.908, "beta": 116.14}, "sites": [["Y", "4i", -0.0013, 0, 0.175], ["Y", "4i", 0.1807, 0, 0.603], ["In", "4i", 0.352, 0, 0.9405], ["In", "4i", 0.4646, 0, 0.6129], ["Al", "4i", 0.2858, 0, 0.175]], "relaxed_in": "r²SCAN", "before_relaxation": {"source": "a calculated one from the Alexandria database", "space_group": "C2/m", "cell": {"a": 11.298, "b": 4.575, "c": 10.941, "beta": 115.9}, "sites": [["Y", "4i", 0.0025, 0, 0.1765], ["Y", "4i", 0.1805, 0, 0.6047], ["In", "4i", 0.3509, 0, 0.9409], ["In", "4i", 0.4611, 0, 0.6115], ["Al", "4i", 0.2891, 0, 0.1772]]}}, "notes_on_the_results": {"notes": ["The YIn in the mixture lies 17 meV per atom below a measured form, which is in space group Pm-3m (COD 1539397).", "No lower state came from starting with parallel or opposed spins."]}, "run_times": {"relaxation_and_ground_state": ["The learned potential PET-MAD, first guess at the structure, which DFT may not use (10 atoms): 10 s on 4 vCPUs (AMD EPYC).", "r²SCAN single point, 3 runs (10 atoms): from 12 s (128 k-points, light settings) to 20 s (40 k-points, spin-polarised) on 4 vCPUs (AMD EPYC), summing to 47 s.", "r²SCAN single point, 9 runs: from 8 s (10 atoms, 128 k-points, spin-polarised, light settings) to 27 s (20 atoms, 81 k-points, spin-polarised, light settings) on 16 vCPUs (AMD EPYC), summing to 2.0 min.", "r²SCAN relaxation, 2 runs (10 atoms, 6 steps): 15 s (192 k-points) and 20 s (450 k-points) on 16 vCPUs.", "r²SCAN single point with band energies (10 atoms, 200 k-points, bands at 278 k-points): 17 s on 16 vCPUs (AMD EPYC).", "Together these used 50 vCPU-minutes."]}}